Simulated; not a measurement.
{"formula": "La2Cu3Zn4Al", "space_group": "P-4m2", "property": "relaxed structure and formation energy", "method": {"name": "r²SCAN", "program": "dft", "known_error": "On alloys and other crystals with few anions or none in our tests, it missed measured formation enthalpies by 0.05 eV per atom and volumes by 1.5% on average. Its competing phases and elements may have used any of our builds. Put on one zero, their energies agreed within 0.13 meV per atom in nine of ten, but about one magnetic run in fifty ended in another state."}, "notes": ["The hull is built from a list of measured and predicted phases of these elements, in the same method. Most of those were relaxed by a learned potential and then loosely by DFT, which in a few left the potential's cell as it was.", "In our tests the cohesive energies of 22 transition metals missed by 0.4 eV per atom on average, and a compound carries its elements' errors in proportion.", "The states at the Fermi level are averaged over about 0.1 eV.", "A label such as Cu1 counts that element's sites, in the structure's order.", "The formation energy is relative to double hcp La, fcc Cu, hcp Zn and fcc Al.", "Our list of phases has no other structure of this formula, so none was compared."], "values": {"formation_energy_eV_per_atom": -0.29, "energy_above_hull_meV_per_atom": 70, "cohesive_energy_eV_per_atom": 3.19, "band_gap_eV": 0.0, "states_at_fermi_level_per_eV_per_atom": 0.71, "unenhanced_sommerfeld_coefficient_mJ_per_K2_per_mol_of_atoms": 1.67, "density_g_per_cm3": 6.76, "volume_Å3_per_atom": 18.6, "magnetic_order": "none", "dimensions_of_bonding": 3, "is_polar": false, "nearest_neighbours_Å": {"Cu–Zn": 2.5, "Zn–Al": 2.54, "La–Cu": 3.2}, "neighbours": {"La": "6 Cu (4 at 3.20 and 2 at 3.42 Å), 8 Zn (4 at 3.22 and 4 at 3.34 Å) and 2 Al at 3.42 Å", "Cu1": "4 Zn at 2.54 Å, 4 Al at 2.96 Å and 4 La at 3.42 Å [distorted cuboctahedron]", "Cu2": "5 Zn (4 at 2.50 and 1 at 2.51 Å) and 4 La at 3.20 Å", "Zn1 and Zn2": "4 Cu at 2.50 Å, 4 Zn at 2.96 Å and 4 La at 3.34 Å [distorted cuboctahedron]", "Zn3": "3 Cu (1 at 2.51 and 2 at 2.54 Å), 2 Al at 2.54 Å and 4 La at 3.22 Å", "Al": "4 Zn at 2.54 Å, 4 Cu at 2.96 Å and 4 La at 3.42 Å [distorted cuboctahedron]"}, "lowest_mixture_of_other_formulas": [{"formula": "LaCu2Zn3", "space_group": "P6/mmm", "share_of_atoms": 0.533, "formation_energy_eV_per_atom": -0.313, "structure_is_by_analogy": true}, {"formula": "LaZn2", "space_group": "Imma", "share_of_atoms": 0.2, "formation_energy_eV_per_atom": -0.4, "structure_is_from": "the Materials Project"}, {"formula": "La2Cu5Al5", "space_group": "Pmmm", "share_of_atoms": 0.133, "formation_energy_eV_per_atom": -0.451, "structure_is_from": "Alexandria"}, {"formula": "LaCu3Al2", "space_group": "Cmmm", "share_of_atoms": 0.133, "formation_energy_eV_per_atom": -0.401, "structure_is_from": "the Materials Project"}], "energy_above_that_mixture_meV_per_atom": 70}, "structure": {"cell": {"a": 4.183, "c": 10.632}, "sites": [["La", "2g", 0, 0.5, 0.2548], ["Cu", "1a", 0, 0, 0], ["Cu", "2g", 0, 0.5, 0.6292], ["Zn", "1c", 0.5, 0.5, 0.5], ["Zn", "1d", 0, 0, 0.5], ["Zn", "2g", 0, 0.5, 0.865], ["Al", "1b", 0.5, 0.5, 0]], "relaxed_in": "r²SCAN", "before_relaxation": {"source": "a calculated one from the Alexandria database", "space_group": "P-4m2", "cell": {"a": 4.145, "c": 11.08}, "sites": [["La", "2g", 0, 0.5, 0.2534], ["Cu", "1a", 0, 0, 0], ["Cu", "2g", 0, 0.5, 0.6358], ["Zn", "1c", 0.5, 0.5, 0.5], ["Zn", "1d", 0, 0, 0.5], ["Zn", "2g", 0, 0.5, 0.8637], ["Al", "1b", 0.5, 0.5, 0]]}}, "notes_on_the_results": {"notes": ["DFT reaches this structure both by itself and after a learned potential has taken the relaxation's first steps. No distortion of lower symmetry was looked for, except any that an order of spins or orbitals brings, so the crystal may be unstable against one.", "No lower state came from starting with parallel or opposed spins. The first, coarse run had moments, which died in the relaxation."]}, "run_times": {"relaxation_and_ground_state": ["The learned potential PET-MAD, first guess at the structure, which DFT may not use (10 atoms): 12 s on 4 vCPUs (AMD EPYC).", "r²SCAN single point, 9 runs (10 atoms): from 12 s (196 k-points, light settings) to 30 s (196 k-points, spin-polarised, light settings) on 4 vCPUs (AMD EPYC), summing to 3.0 min.", "r²SCAN single point, 4 runs (20 atoms, spin-polarised, light settings): from 24 s (98 k-points) to 36 s (108 k-points) on 16 vCPUs (AMD EPYC), summing to 1.9 min.", "r²SCAN relaxation, 2 runs (10 atoms, 200 k-points, spin-polarised): 36 s (10 steps) and 42 s (11 steps) on 16 vCPUs (AMD EPYC).", "r²SCAN relaxation (10 atoms, 100 k-points, 5 steps): 16 s on 4 vCPUs (AMD EPYC).", "r²SCAN single point with band energies (10 atoms, 256 k-points, bands at 126 k-points): 15 s on 16 vCPUs (AMD EPYC).", "Together these used 70 vCPU-minutes."]}}